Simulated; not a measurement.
{"formula": "MgAg6Ga2", "space_group": "C2/m", "property": "Bader charges", "method": {"name": "r²SCAN, with Bader's analysis of the density", "program": "our DFT code", "known_error": "In our tests on over 100 crystals, our DFT code's and VASP's mean charges of an element differed by 0.01 e in the median, and by about 0.3 e at most, in perchlorates, where our DFT code's match a calculation with all the electrons."}, "notes": ["Sites are numbered by element in the order of the structure's list, and are given only where an element's atoms differ by 0.05 e or more.", "A Bader charge is not an oxidation state: in a salt it's usually smaller, and in an alloy it also counts how the atoms share the space.", "Our own script averages the atoms' charges, and gives any maximum of the density on a bond between two like atoms of a non-metal or metalloid to those atoms.", "Electrons between the atoms, as in an electride, count as an atom's unless the density has a maximum there."], "structure": {"cell": {"a": 8.891, "b": 4.171, "c": 8.6, "beta": 105.53}, "sites": [["Mg", "2a", 0, 0, 0], ["Ag", "4i", 0.0016, 0, 0.6708], ["Ag", "4i", 0.3316, 0, 0.4441], ["Ag", "4i", 0.3347, 0, 0.1077], ["Ga", "4i", 0.3282, 0, 0.7688]], "relaxed_in": "r²SCAN", "starting_structure": "a calculated one from the Alexandria database"}, "values": {"mean_charges_e": {"Mg": 1.58, "Ag": -0.27, "Ga": 0.01}, "charges_of_unlike_sites_e": {"Ag1": -0.23, "Ag2": -0.06, "Ag3": -0.52}, "mean_basin_volumes_Å3": {"Mg": 6.0, "Ag": 18.8, "Ga": 17.3}}, "ground_state": {"method": "r²SCAN", "program": "our DFT code", "energy_above_hull_meV_per_atom": 23, "magnetic_order": "none"}, "run_times": {"this_property": ["Our DFT code, r²SCAN single point with Bader charges (9 atoms, 576 k-points): 14 s on 16 vCPUs (Intel Xeon)."]}}